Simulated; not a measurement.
{"formula": "Y3Co11B4", "space_group": "P6/mmm", "property": "surface energy and work function", "of": {"face": "(1 0 -1 1)", "terminations": ["YCo2B2, with Co at 0.79 Å beneath it as cut", "Co, with YCo3B at 0.47 Å beneath it as cut"]}, "method": {"name": "r²SCAN on a slab", "program": "dft", "known_error": "In our r²SCAN tests on four faces of Fe and Ni, work functions were 0.25 to 1.0 eV too low, and Fe's mean surface energy matched measurement; other magnets' are untested."}, "notes": ["The slab was started in the crystal's magnetic order, and no other was tried at the face.", "The surface stress is rough: in our test on one face of a metal, it went from 0.8 to 1.9 N/m with the mesh and the thickness.", "The moments are sizes, for each element's outermost atoms, however deep those lie. Each is within a sphere whose radius is about 0.4 of its atom's shortest bond, so a change in that bond at the face changes the value by that alone.", "The cut breaks 31.8 Y–Co (2.88 to 3.17 Å), 16.8 Co–Co (2.42 to 2.91 Å), 11.2 Co–B (2.04 to 2.07 Å), 9.4 Y–B (2.91 Å) and 1.9 Y–Y (3.33 Å) bonds per nm², for the two new faces together.", "The slab's two sides differ, so its energy and stress are their means, and any pair of numbers is in the order of the terminations.", "The slab is bare and stoichiometric. A learned potential (PET-OMat) chose its cut and starting positions, from which r²SCAN relaxed it, with its middle held. A reconstruction may have been missed, and no other thickness was tried.", "The remaining notes are on the crystal's structure and ground state.", "r²SCAN puts the magnetic metals Cr, Fe and Co too low in energy beside many of their compounds, so one that has been made can seem unstable, most of all where that element is among its competing phases.", "r²SCAN can give a metal moments that are too large, or that the real one lacks, and can choose the wrong order."], "caution": "Some of these results are doubtful; see the notes after them.", "values": {"mean_surface_energy_J_per_m2": 2.41, "work_function_eV": [4.01, 4.07], "mean_tensile_surface_stress_averaged_over_directions_N_per_m": 1.5, "outer_atoms_move_out_from_slab_middle_A": [{"B": -0.09, "Co": -0.1, "Y": -0.18}, {"Co": -0.15}], "moment_within_spheres_of_topmost_atoms_μB": [{"Co": 0.45}, {"Co": 1.51}], "their_moment_within_spheres_in_the_crystal_μB": [{"Co": 0.1}, {"Co": 1.36}]}, "structure": {"cell": {"a": 5.035, "c": 9.671}, "sites": [["Y", "1a", 0, 0, 0], ["Y", "2e", 0, 0, 0.3443], ["Co", "2c", "1/3", "2/3", 0], ["Co", "3g", 0.5, 0, 0.5], ["Co", "6i", 0.5, 0, 0.1996], ["B", "4h", "1/3", "2/3", 0.352]], "relaxed_in": "r²SCAN", "starting_structure": "a calculated one from the Open Quantum Materials Database", "slab": {"atoms": 54, "thickness_A": 11.9, "surface_cell": {"a": 5.03, "b": 10.9, "gamma": 76.7}}}, "ground_state": {"method": "r²SCAN", "program": "dft", "energy_above_hull_meV_per_atom": 46, "magnetic_order": "ferromagnetic", "kind_of_order_is_decided_in_this_method": false}, "notes_on_the_results": {"notes": ["Those differ slightly, which adds to the error of any difference between the runs, and can by itself fail a check.", "Another cut of this face gives 2.32 J/m², as the mean of its two sides.", "The remaining notes are on the crystal's structure and ground state.", "The magnetic order is undecided, since the lowest states are too close to rank with confidence."]}, "run_times": {"this_property": ["The learned potential PET-OMat, first guess at the structure, which DFT may not use (18 atoms): 11 s on 4 vCPUs (AMD EPYC).", "The learned potential PET-OMat, screening and relaxations of candidate slabs, 4 runs: from 74 s (at most 96 atoms, 1 face) to 4.3 min (at most 96 atoms, 9 faces) on 16 vCPUs (AMD EPYC), summing to 9.1 min.", "r²SCAN relaxation in a fixed cell (36 atoms, 64 k-points, spin-polarised, cell with vacuum, 5 steps): 6.5 min on 16 vCPUs (AMD EPYC).", "r²SCAN single point, 2 runs (spin-polarised): 55 s (18 atoms, 847 k-points) and 5.7 min (36 atoms, 121 k-points, cell with vacuum) on 16 vCPUs (AMD EPYC).", "r²SCAN relaxation in a fixed cell, 3 runs (54 atoms, 32 k-points, spin-polarised, cell with vacuum): from 4.0 min (5 steps) to 13 min (8 steps) on 16 vCPUs (AMD EPYC), summing to 30 min.", "r²SCAN single point, 5 runs (spin-polarised): from 2.3 min (18 atoms, 990 k-points) to 8.0 min (54 atoms, 55 k-points, cell with vacuum) on 16 vCPUs (AMD EPYC), summing to 26 min.", "Together these used 21 vCPU-hours.", "These runs were for 4 cuts of its faces together."]}}